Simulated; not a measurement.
{"formula": "EuHf(AsO4)2", "space_group": "C2", "property": "electric field gradients and quadrupole couplings", "method": {"name": "r²SCAN", "program": "dft", "known_error": "In our tests on 74 crystals, none a known magnet or with a U, 83 quadrupole couplings lay typically 10% from the measured ones, but small ones can be far off, and in four salts with nearly degenerate d orbitals Fe's Mössbauer splittings were mostly 1.6 to 3 times too large."}, "notes": ["The gradients are for atoms at rest. Vzz is the tensor's principal value of largest size. A coupling is the size of eQVzz/h, for the isotope's tabulated quadrupole moment Q (Stone, IAEA, INDC(NDS)-0833, 2021). A site's number counts its element's sites in the structure's order.", "Spin–orbit coupling is left out, which can move the gradients at and beside Eu and Hf. In our tests it moved some heavy elements' by next to nothing, and Bi's in Bi₂Se₃ by over half.", "We haven't compared a gradient at Eu with measurement, so the known error doesn't cover it.", "The gradients are those of the magnetic state, whose order, uneven filling of the orbitals or slight distortion can give a site a gradient or an asymmetry that the structure's symmetry forbids. Where it makes a site's atoms differ, the largest is given. An NQR line leaves out the hyperfine field of that order, which would split it.", "The remaining notes are on the crystal's structure and ground state.", "r²SCAN can make the volume of a compound of divalent Eu 5% too small.", "Going by its formulas, the lowest mixture of competing phases holds more trivalent Eu than the crystal does. r²SCAN binds that ion too weakly, and so puts the crystal too low against that mixture, by up to about 50 meV per atom.", "r²SCAN puts europium's filled 4f states too high, so the real gap may be much wider than r²SCAN's.", "With spin–orbit coupling a gap in r²SCAN is usually too narrow, so it needn't be nearer the real one than the gap without.", "r²SCAN can choose the wrong magnetic order, or give one to a crystal that really has none."], "caution": "The crystal's structure or ground state is in some doubt; see the notes after the results.", "structure": {"cell": {"a": 8.379, "b": 5.583, "c": 7.533, "beta": 91.95}, "sites": [["Eu", "2a", 0, 0, 0], ["Hf", "2b", 0, 0.9544, 0.5], ["As", "4c", 0.1328, 0.4518, 0.2723], ["O", "4c", 0.0066, 0.2151, 0.302], ["O", "4c", 0.0304, 0.7146, 0.2866], ["O", "4c", 0.2065, 0.4121, 0.0732], ["O", "4c", 0.2387, 0.9448, 0.5518]], "relaxed_in": "r²SCAN", "starting_structure": "a calculated one from the Alexandria database"}, "values": {"sites": {"Eu": {"Vzz_1e21_V_per_m2": -11.8, "asymmetry": 0.77, "isotope": "151Eu", "quadrupole_coupling_size_MHz": 258, "highest_NQR_line_MHz": 70.9}, "Hf": {"Vzz_1e21_V_per_m2": -19.9, "asymmetry": 0.32, "isotope": "177Hf", "quadrupole_coupling_size_MHz": 1620, "highest_NQR_line_MHz": 344}, "As": {"Vzz_1e21_V_per_m2": -7.67, "asymmetry": 0.21, "Vzz_axis": "towards a neighbouring O", "isotope": "75As", "quadrupole_coupling_size_MHz": 57.7, "highest_NQR_line_MHz": 29.0}, "O1": {"Vzz_1e21_V_per_m2": 11.6, "asymmetry": 0.14, "isotope": "17O", "quadrupole_coupling_size_MHz": 7.17, "highest_NQR_line_MHz": 2.14}, "O2": {"Vzz_1e21_V_per_m2": 12.2, "asymmetry": 0.21, "isotope": "17O", "quadrupole_coupling_size_MHz": 7.52, "highest_NQR_line_MHz": 2.24}, "O3": {"Vzz_1e21_V_per_m2": 13.6, "asymmetry": 0.19, "isotope": "17O", "quadrupole_coupling_size_MHz": 8.44, "highest_NQR_line_MHz": 2.51}, "O4": {"Vzz_1e21_V_per_m2": 12.6, "asymmetry": 0.16, "isotope": "17O", "quadrupole_coupling_size_MHz": 7.82, "highest_NQR_line_MHz": 2.34}}}, "ground_state": {"method": "r²SCAN", "program": "dft", "energy_above_hull_meV_per_atom": 69, "magnetic_order": "antiferromagnetic", "kind_of_order_is_decided_in_this_method": false}, "notes_on_the_results": {"notes": ["By Löwdin's projections, As's p orbital along the axis of Vzz holds 0.66 electrons, and the two across it 0.66 each on average. These counts move charge from anions to cations, so they compare only between sites with like neighbours, and to about 0.03 electron. In our tests an imbalance of under 0.2 electron followed the gradient poorly.", "The remaining notes are on the crystal's structure and ground state.", "The magnetic order is undecided, since the lowest states are too close to rank with confidence."]}, "run_times": {"this_property": ["r²SCAN single point with electric field gradients (24 atoms, 120 k-points, spin-polarised): 93 s on 16 vCPUs (Intel Xeon).", "r²SCAN single point (24 atoms, 120 k-points, spin-polarised): 2.1 min on 16 vCPUs (Intel Xeon).", "Together these used 59 vCPU-minutes."]}}